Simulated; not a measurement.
{"formula": "Cu2HfGa", "space_group": "Fm-3m", "property": "optical response and colour of a metal", "method": {"name": "r²SCAN", "program": "dft", "known_error": "In our tests on 21 metals, its reflectance near 633 nm missed the measured one by 4 percentage points in the median, but by 19 to 28 in copper, TiN and AuAl₂, and in an earlier test by 38 in VN."}, "notes": ["The spectrum is that of independent particles, without local fields or spin–orbit coupling. The free electrons' damping isn't calculated, but taken as 0.1 eV. The transitions between bands are smeared by 0.1 eV, and their lifetimes, which would smooth peaks and dips, are left out.", "A reflectance is a flat surface's at normal incidence, and the colour is that of its mirror reflection in daylight. They and ε are means over polarisations. The film is free-standing and has that mean ε, and the sunlight is AM1.5G. The sphere is far smaller than the wavelength, and a value for a range is a mean over photon energy.", "r²SCAN puts the filled d bands of Cu too high, so any transitions from them begin too low, in a true metal by some tenths of an eV.", "The lowest plasmon is taken as the first energy at which ε₁ rises through zero with an ε₂ under 2, or under 5 if that zero is sharp. The strongest peak of energy loss can lie far higher. Over 8 eV ε₁ often grazes zero, so the plasmon can be many eV wide, and another zero could have counted. Its energy hasn't been tested against measurement."], "structure": {"cell": {"a": 6.141}, "sites": [["Cu", "8c", 0.25, 0.25, 0.25], ["Hf", "4a", 0, 0, 0], ["Ga", "4b", 0.5, 0.5, 0.5]], "relaxed_in": "r²SCAN", "starting_structure": "a calculated one from the Alexandria database"}, "values": {"unscreened_plasma_energy_of_free_electrons_eV": 5.91, "lowest_plasmon_eV": 15.58, "interband_onset_eV": 0.57, "reflectance_percent": {"450 nm": 47, "550 nm": 48, "633 nm": 49, "650 nm": 48}, "permittivity_at_633_nm": {"ε1": 6.9, "ε2": 20}, "interband_ε2": {"0.5 eV": 0.49, "0.75 eV": 3.2, "1 eV": 6.1, "1.25 eV": 9.5, "1.5 eV": 13, "2 eV": 19, "3 eV": 14, "5 eV": 12}, "colour_CIELAB": {"L*": 75, "a*": 3, "b*": 1, "C*": 3}, "sunlight_absorbed_by_an_opaque_piece_percent": 48, "daylight_through_a_10_nm_film_percent": 26, "absorption_of_a_small_sphere_in_water_um2_per_um3": {"400 to 700 nm": 13, "700 to 1350 nm": 8.2}, "mean_interband_ε2_from_800_to_2500_nm": 6.7}, "ground_state": {"method": "r²SCAN", "program": "dft", "energy_above_hull_meV_per_atom": 72, "magnetic_order": "none"}, "notes_on_the_results": {"notes": ["The mean ε₁ first rises through zero at 1.19 eV, but with an ε₂ of 11 that is too damped to count as a plasmon. The lowest zero that is sharp, or has little loss, is the plasmon at 15.58 eV.", "Up to 8 eV, the mean ε₂ of the transitions between bands has local peaks of 19 at 2.0 eV and 16 at 3.9 eV. It first reaches 1 at 0.57 eV. A clear window, in which it stays under 1 just above the plasmon, is looked for only where the plasmon lies under 5 eV.", "Between 0.5 and 5 eV, a small sphere of it in water absorbs with its most prominent peak at 1.12 eV, where its cross-section for each volume is 12 μm² per μm³ and ε is −3.3 + 10i. By 5 eV that cross-section has risen further, to 44. The sphere's plasmon needs ε₁ near −3.5 and a small ε₂.", "The remaining notes are on the crystal's structure and ground state.", "Another structure of this formula, one from Alexandria in space group P6_3/mmc, lies 46 meV per atom below the crystal."]}, "run_times": {"this_property": ["r²SCAN single point with independent-particle optics (4 atoms, 1,024 k-points, 63 bands, k·p interpolation between the k-points): 23 s on 4 vCPUs (Intel Xeon)."]}}